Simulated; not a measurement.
{"formula": "K3B6O10Br", "space_group": "R3m", "property": "relaxed structure and ground state", "method": {"name": "PBEsol", "program": "dft", "in_general": "The crystal is relaxed with density functional theory in a plane-wave PAW code, using PBEsol, a GGA functional, with spin. DFT starts from a learned potential's guess (PET-MAD or PET-OMat) where that lies near the starting structure, and from the starting structure too where the guess goes far. A few collinear magnetic orders are tried wherever a moment survives, and the relaxation keeps the starting symmetry unless such an order lowers it. All this is at 0 K, for perfectly ordered crystals, without zero-point energy, spin–orbit coupling, a Hubbard U or long-range dispersion forces."}, "structure": {"cell": {"a": 10.105, "c": 8.895}, "sites": [["K", "9b", 0.1531, 0.8469, 0], ["B", "9b", 0.1502, 0.8498, 0.5531], ["B", "9b", 0.2461, 0.7539, 0.3353], ["O", "3a", 0, 0, 0.6612], ["O", "9b", 0.2225, 0.7775, 0.4919], ["O", "18c", 0.0998, 0.432, 0.2566], ["Br", "3a", 0, 0, 0.2162]], "relaxed_in": "PBEsol", "starting_structure": "a measured one from the Crystallography Open Database", "before_relaxation": {"space_group": "R3m", "cell": {"a": 10.125, "c": 8.869}, "sites": [["K", "9b", 0.1531, 0.8469, 0], ["B", "9b", 0.1499, 0.8501, 0.5553], ["B", "9b", 0.2463, 0.7537, 0.3378], ["O", "3a", 0, 0, 0.6652], ["O", "9b", 0.2218, 0.7782, 0.4939], ["O", "18c", 0.1006, 0.4331, 0.2584], ["Br", "3a", 0, 0, 0.2214]]}}, "values": {"volume_Å3_per_atom": 13.11, "density_g_per_cm3": 2.67, "formation_energy_eV_per_atom": -2.417, "band_gap_eV": 5.2, "least_direct_gap_eV": 5.2, "magnetic_order": "none"}, "measured": ["Measured at an unlisted temperature: a = 10.125 Å and c = 8.869 Å (Xia et al., Journal of Applied Crystallography, 2016; COD 2300613). The relaxed volume is 0.1% smaller. In the measured cell, the relaxed fractional coordinates put every atom within 0.03 Å of its measured place."], "notes_on_the_results": {"notes": ["Relaxed K₃B₆O₁₀Br: space group R3m, 20 atoms in the primitive cell, 13.11 Å³ per atom, 2.67 g/cm³", "Neighbours: K has 6 O (2 at 2.78, 2 at 2.79 and 2 at 2.86 Å) and 2 Br at 3.30 and 3.32 Å. B1 has 3 O (2 at 1.37 and 1 at 1.38 Å). B2 has 4 O (1 at 1.45, 2 at 1.46 and 1 at 1.53 Å). O1 has 3 B at 1.53 Å. O2 and O3 have 2 B at 1.37 to 1.46 Å (125 to 130° apart) and 2 K at 2.78 to 2.86 Å. Br has 6 K (3 at 3.30 and 3 at 3.32 Å). The shortest K–B distance is 3.14 Å.", "Formation energy: −2.417 eV per atom, from bcc K (space group Im-3m), α-rhombohedral B (space group R-3m), O₂ molecules and solid Br₂ (space group Cmce).", "Magnetism: no moments survive from a start with parallel spins.", "Band gap (PBEsol): 5.20 eV, direct, at Γ."]}, "run_times": {"this_calculation": ["PBEsol single point, 2 runs (20 atoms): 11 s (160 k-points) and 15 s (54 k-points, spin-polarised) on 4 vCPUs (AMD EPYC).", "PBEsol relaxation (20 atoms, 54 k-points, 4 steps): 9 s on 4 vCPUs (AMD EPYC).", "PBEsol single point with band energies, 2 runs (20 atoms, 54 k-points): 6 s (bands at 3 k-points) and 11 s (bands at 39 k-points) on 4 vCPUs (AMD EPYC).", "Together these used 3.5 vCPU-minutes."]}}